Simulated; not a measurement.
{"formula": "Ca3Co4Ga2", "space_group": "C2/m", "property": "electric field gradients and quadrupole couplings", "method": {"name": "r²SCAN", "program": "dft", "known_error": "In our tests on 74 crystals, none a known magnet or with a U, 83 quadrupole couplings lay typically 10% from the measured ones, but small ones can be far off, and in four salts with nearly degenerate d orbitals Fe's Mössbauer splittings were mostly 1.6 to 3 times too large."}, "notes": ["The gradients are for atoms at rest. Vzz is the tensor's principal value of largest size. A coupling is the size of eQVzz/h, for the isotope's tabulated quadrupole moment Q (Stone, IAEA, INDC(NDS)-0833, 2021). A site's number counts its element's sites in the structure's order.", "The gradients are those of the magnetic state, whose order, uneven filling of the orbitals or slight distortion can give a site a gradient or an asymmetry that the structure's symmetry forbids. Where it makes a site's atoms differ, the largest is given. An NQR line leaves out the hyperfine field of that order, which would split it.", "The remaining notes are on the crystal's structure and ground state.", "r²SCAN puts the magnetic metals Cr, Fe and Co too low in energy beside many of their compounds, so one that has been made can seem unstable, most of all where that element is among its competing phases.", "r²SCAN can give a metal moments that are too large, or that the real one lacks, and can choose the wrong order."], "caution": "Some of these results are doubtful; see the notes after them.", "values": {"sites": {"Ca1": {"Vzz_1e21_V_per_m2": -5.31, "asymmetry": 0.02, "isotope": "43Ca", "quadrupole_coupling_size_MHz": 5.24, "highest_NQR_line_MHz": 1.12}, "Ca2": {"Vzz_1e21_V_per_m2": -3.34, "asymmetry": 0.88, "isotope": "43Ca", "quadrupole_coupling_size_MHz": 3.3, "highest_NQR_line_MHz": 0.647}, "Co1": {"Vzz_1e21_V_per_m2": 3.32, "asymmetry": 0.54, "isotope": "59Co", "quadrupole_coupling_size_MHz": 33.7, "highest_NQR_line_MHz": 7.01}, "Co2": {"Vzz_1e21_V_per_m2": 1.85, "asymmetry": 0.08, "isotope": "59Co", "quadrupole_coupling_size_MHz": 18.8, "highest_NQR_line_MHz": 4.03}, "Ga": {"Vzz_1e21_V_per_m2": 10.8, "asymmetry": 0.49, "Vzz_axis": "at 80° to its shortest bond (to Co)", "isotope": "69Ga", "quadrupole_coupling_size_MHz": 44.8, "highest_NQR_line_MHz": 23.3}}}, "structure": {"cell": {"a": 10.455, "b": 4.179, "c": 8.151, "beta": 107.28}, "sites": [["Ca", "2a", 0, 0, 0], ["Ca", "4i", 0.3752, 0, 0.6227], ["Co", "4i", 0.0851, 0, 0.6332], ["Co", "4i", 0.2399, 0, 0.9214], ["Ga", "4i", 0.3211, 0, 0.2329]], "relaxed_in": "r²SCAN", "starting_structure": "a calculated one from the Open Quantum Materials Database"}, "ground_state": {"method": "r²SCAN", "program": "dft", "energy_above_hull_meV_per_atom": 128, "magnetic_order": "ferromagnetic", "kind_of_order_is_decided_in_this_method": false}, "notes_on_the_results": {"notes": ["By Löwdin's projections, Ga's p orbital along the axis of Vzz holds 0.92 electrons, and the two across it 0.96 each on average. These counts move charge from anions to cations, so they compare only between sites with like neighbours, and to about 0.03 electron. In our tests an imbalance of under 0.2 electron followed the gradient poorly.", "At Ca1, Ca2, Co1 and Co2, a coarser mesh of k-points may change the gradient by up to a quarter, or by 0.04 × 10²¹ V/m² where it is small.", "Where the asymmetry is near 1, Vzz's sign and axis say little.", "The remaining notes are on the crystal's structure and ground state.", "The magnetic order is undecided, since the lowest states are too close to rank with confidence."]}, "run_times": {"this_property": ["r²SCAN single point with electric field gradients, 2 runs (9 atoms, spin-polarised): 1.8 min (1,296 k-points) and 3.4 min (2,800 k-points) on 16 vCPUs (AMD EPYC).", "r²SCAN single point (9 atoms, 576 k-points, spin-polarised): 67 s on 16 vCPUs (Intel Xeon).", "Together these used 1.7 vCPU-hours."]}}